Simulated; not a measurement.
{"material": "amorphous SiO₂/largely crystalline HfO₂ with an oxide layer of 50% Li and 50% Sr", "family": "dipole layers between amorphous silica and largely crystalline hafnia", "design": {"dopant": "Sr", "codopant": "Li", "share": 50}, "added_cations_1e14_per_cm2": {"Li": 3.63, "Sr": 3.63}, "method": "Learned potentials made this structure. NEP89 quenched the two films, and PET-MAD relaxed them, and then, with every mass set to 25 u, melted the middle of the stack at 5000 K, held it at 3200 K for 4.5 ps, cooled it to 1400 K in 9 ps and then to 100 K, and relaxed it. r²SCAN at 500 eV (PAW, Γ point, dipole correction) then relaxed it for up to 12 steps, towards 0.12 eV/Å. Atoms tagged 0 stayed where the potentials put them, and those tagged 2 moved as one body. The undoped stacks' and crystalline oxides' values were calculated beforehand in the DFT code, with the same PAW files. A threshold shift is the vacuum step of a blank, which is the same stack with a layer of HfO₂, less this stack's.", "check_against_measurements": "This method missed its check: for six elements, differences between mean shifts were 0.32 V off, where 0.25 was allowed and predicting no change gives 0.44. That supports a large change's direction, and not its size. The other quantities are unchecked. No measured shift was compared for Li. Measured with Sr alone, in other stacks: the most negative of five caps of unknown dose (Kirsch et al., Applied Physics Letters, 2008), whose shifts were 0.25 to 0.6 V in size (Sivasubramani et al., VLSI Symposium 2007).", "limits": "There is no silicon channel, gate metal or fixed charge, and the layer was put at the interface by hand. The potentials have no explicit long-range electrostatics. PET-MAD's energies favour large dipoles more than r²SCAN's do, so it probably exaggerates differences between layers. The slab's free faces can set its gap. The melt's height is fixed by an assumed volume for each oxide, which the added thickness mostly repeats.", "note": "This is one small glass. Its step scatters from glass to glass by 0.6 to 1.2 V, depending on the layer, so only the mean of many is a prediction. A state's shares are as the DFT code divides it among the atoms, and another division would give other shares.", "zero_of_the_shifts": "The blank only adds HfO₂ to HfO₂, which should shift nothing, yet its vacuum step lies 0.26 ± 0.05 V from that of the stack with no layer, for an unknown cause. So the zero of these shifts is unsure by about that much, and those from the blank were mostly more negative than the measured ones.", "threshold_shift_of_all_cells_V": {"mean": -0.884, "standard_error": 0.082, "cells": 128, "mean_from_the_stack_with_no_layer": -0.619}, "r2SCAN": {"vacuum_step_hafnia_less_silica_eV": -1.573, "slab_gap_eV": 3.856, "highest_filled_state_shares": {"O": 0.93, "Si": 0.04, "Hf": 0.01, "Sr": 0.0, "Li": 0.03}, "lowest_empty_state_shares": {"O": 0.39, "Si": 0.0, "Hf": 0.61, "Sr": 0.0, "Li": 0.0}, "threshold_shift_V": -0.02, "largest_force_left_eV_per_angstrom": 0.067, "dopants": {"Li": {"effective_coordination_number": 3.18, "oxygen_bond_angstrom": 1.917, "share_of_its_oxygens_on_Si": 0.64, "share_of_its_oxygens_on_Hf": 0.57}, "Sr": {"effective_coordination_number": 5.29, "oxygen_bond_angstrom": 2.542, "share_of_its_oxygens_on_Si": 0.58, "share_of_its_oxygens_on_Hf": 0.63}}, "Si_O_Si_bridges": 43, "oxygens_on_one_Si": 11, "O_O_bonds": 0}, "structure_from_the_learned_potentials": {"cell_angstrom": [10.5, 10.5, 28.0], "elements": "O O O Si O O Si O O Si Si Si O O Si Si O Si O Si O Si Si Si O O Si O Si O O O Si Si O O Si O O Si O O Si O O O O O O O O O O Si O Si Si O O Si O O O O O O O O Si O O O O O O O Hf Hf Hf Hf Hf Hf O Hf O Hf O O O O Hf O Hf O O O Hf O O Hf O O O O O O Hf Hf O O O O Hf Hf O O O O O O O O O O Hf O O O O O Hf Hf Hf Hf O Hf O Hf O O O O O Hf Sr O O Li Li Li Sr O Sr Li O Sr O O", "tags": "10010000100000111011110111110010001010000100001011110011000110000111010121122221211111121222112222112211111121212121211121222121221122221212122111111111111111", "positions_angstrom": [[1.066, 8.004, 11.51], [1.394, 6.51, 7.306], [8.62, 4.161, 5.049], [0.617, 6.558, 10.838], [8.257, 10.079, 8.588], [5.277, 7.773, 5.521], [3.845, 8.242, 6.088], [9.301, 0.424, 6.487], [5.071, 8.304, 10.069], [4.896, 7.31, 8.799], [1.675, 0.043, 8.674], [8.517, 4.153, 8.177], [9.757, 8.275, 7.22], [2.667, 0.768, 7.637], [8.518, 9.978, 10.206], [7.059, 2.216, 11.023], [5.971, 1.977, 12.142], [6.628, 7.547, 6.374], [4.366, 5.909, 9.445], [0.998, 9.641, 11.344], [3.999, 2.076, 9.774], [7.643, 7.662, 12.122], [4.367, 3.67, 6.092], [4.791, 8.159, 11.675], [8.517, 4.701, 17.117], [9.92, 5.584, 11.438], [8.438, 4.994, 11.052], [8.757, 2.335, 16.587], [2.022, 5.938, 5.924], [6.277, 7.185, 7.941], [8.72, 7.768, 13.276], [3.202, 4.806, 5.957], [3.911, 0.792, 6.627], [8.727, 9.536, 7.138], [6.492, 2.581, 9.502], [3.847, 7.892, 7.692], [8.454, 3.684, 15.686], [3.892, 2.138, 5.669], [4.679, 3.568, 7.681], [0.535, 7.675, 8.027], [0.061, 2.708, 6.218], [7.951, 0.855, 10.832], [7.195, 4.681, 5.719], [7.486, 8.92, 6.307], [1.434, 8.998, 8.27], [0.747, 5.16, 5.207], [6.969, 3.914, 15.138], [3.81, 9.864, 5.846], [10.494, 7.06, 9.414], [3.875, 9.264, 12.313], [7.962, 8.586, 10.799], [1.5, 2.738, 10.642], [7.202, 4.192, 7.257], [10.064, 4.243, 5.868], [7.428, 6.067, 11.709], [3.531, 5.571, 10.812], [5.148, 2.332, 8.609], [7.341, 6.294, 5.658], [0.371, 0.977, 8.473], [3.016, 2.602, 11.016], [2.024, 10.367, 10.266], [2.702, 7.331, 5.334], [9.688, 4.899, 7.32], [8.979, 2.593, 8.293], [5.714, 4.137, 5.241], [1.965, 5.753, 10.515], [3.778, 4.093, 11.418], [8.282, 5.026, 9.465], [9.943, 1.676, 7.342], [4.047, 6.671, 11.928], [5.21, 1.019, 7.623], [10.082, 10.05, 10.641], [10.009, 0.892, 22.951], [1.52, 1.567, 17.696], [2.092, 3.198, 14.383], [1.26, 3.286, 20.935], [3.013, 4.703, 21.416], [1.26, 2.04, 22.523], [8.266, 7.285, 22.526], [10.229, 5.877, 17.602], [6.512, 4.704, 21.416], [8.216, 3.247, 18.724], [1.095, 6.027, 13.317], [8.231, 8.922, 18.726], [1.137, 4.333, 17.136], [1.804, 1.269, 14.039], [6.496, 9.861, 19.347], [8.271, 8.534, 20.944], [9.658, 4.127, 14.71], [1.262, 5.813, 21.136], [10.013, 9.949, 21.429], [1.264, 8.535, 20.943], [1.106, 3.136, 18.845], [10.08, 9.884, 19.314], [10.016, 8.581, 22.906], [3.011, 8.583, 22.899], [8.261, 2.038, 22.521], [3.01, 3.336, 22.891], [1.182, 9.526, 17.076], [1.116, 4.872, 14.835], [10.01, 3.334, 22.896], [4.761, 0.565, 21.132], [6.83, 7.642, 18.155], [1.118, 10.142, 12.868], [10.058, 4.542, 19.288], [4.33, 6.738, 18.062], [3.022, 0.154, 17.232], [3.026, 5.428, 17.429], [4.763, 5.817, 21.128], [10.425, 6.547, 15.775], [6.509, 3.334, 22.887], [4.106, 1.438, 18.285], [3.01, 9.951, 21.425], [5.004, 8.455, 18.741], [3.016, 6.14, 22.944], [6.562, 4.505, 19.273], [8.264, 0.561, 21.137], [1.57, 6.684, 18.25], [2.96, 9.432, 19.167], [6.679, 2.085, 18.46], [3.011, 0.895, 22.947], [9.674, 7.479, 18.589], [1.259, 0.563, 21.138], [4.759, 3.291, 20.933], [6.511, 9.952, 21.425], [9.846, 2.029, 18.88], [6.513, 6.141, 22.944], [2.95, 4.17, 19.228], [8.267, 3.286, 20.935], [8.264, 5.814, 21.132], [10.112, 0.823, 17.15], [4.949, 3.125, 18.796], [4.76, 2.041, 22.517], [4.764, 7.287, 22.523], [10.012, 6.139, 22.949], [10.013, 4.701, 21.421], [8.712, 9.852, 17.006], [1.263, 7.286, 22.527], [4.555, 4.103, 17.105], [6.514, 8.583, 22.896], [4.721, 9.549, 17.15], [4.762, 8.539, 20.94], [6.509, 0.894, 22.945], [1.087, 8.544, 18.826], [4.839, 3.294, 13.818], [8.128, 3.442, 11.445], [0.197, 0.814, 15.221], [4.588, 0.516, 12.095], [10.465, 2.002, 10.21], [5.873, 0.532, 17.924], [6.314, 5.732, 16.886], [2.845, 5.868, 15.498], [9.855, 8.881, 15.016], [9.654, 6.101, 13.476], [3.11, 0.516, 15.245], [2.601, 7.782, 13.798], [6.154, 8.122, 12.552], [3.212, 1.739, 12.409]]}, "structure_after_r2SCAN": {"cell_angstrom": [10.5, 10.5, 28.0], "elements": "O O O Si O O Si O O Si Si Si O O Si Si O Si O Si O Si Si Si O O Si O Si O O O Si Si O O Si O O Si O O Si O O O O O O O O O O Si O Si Si O O Si O O O O O O O O Si O O O O O O O Hf Hf Hf Hf Hf Hf O Hf O Hf O O O O Hf O Hf O O O Hf O O Hf O O O O O O Hf Hf O O O O Hf Hf O O O O O O O O O O Hf O O O O O Hf Hf Hf Hf O Hf O Hf O O O O O Hf Sr O O Li Li Li Sr O Sr Li O Sr O O", "tags": "10010000100000111011110111110010001010000100001011110011000110000111010121122221211111121222112222112211111121212121211121222121221122221212122111111111111111", "positions_angstrom": [[1.0, 8.214, 11.468], [1.394, 6.51, 7.306], [8.62, 4.161, 5.049], [0.686, 6.608, 10.963], [8.257, 10.079, 8.588], [5.277, 7.773, 5.521], [3.845, 8.242, 6.088], [9.301, 0.424, 6.487], [5.057, 8.362, 10.027], [4.896, 7.31, 8.799], [1.675, 0.043, 8.674], [8.517, 4.153, 8.177], [9.757, 8.275, 7.22], [2.667, 0.768, 7.637], [8.436, 10.012, 10.203], [7.021, 2.264, 11.03], [5.948, 2.153, 12.18], [6.628, 7.547, 6.374], [4.455, 5.904, 9.441], [0.911, 9.81, 11.286], [3.963, 2.129, 9.716], [7.565, 7.669, 12.076], [4.367, 3.67, 6.092], [4.741, 8.249, 11.623], [8.69, 5.407, 16.581], [9.845, 5.656, 11.384], [8.41, 5.022, 11.024], [8.925, 2.982, 16.24], [2.022, 5.938, 5.924], [6.277, 7.185, 7.941], [8.57, 7.854, 13.292], [3.202, 4.806, 5.957], [3.911, 0.792, 6.627], [8.727, 9.536, 7.138], [6.475, 2.603, 9.504], [3.847, 7.892, 7.692], [8.619, 4.262, 15.27], [3.892, 2.138, 5.669], [4.679, 3.568, 7.681], [0.535, 7.675, 8.027], [0.061, 2.708, 6.218], [7.721, 0.793, 10.87], [7.195, 4.681, 5.719], [7.486, 8.92, 6.307], [1.434, 8.998, 8.27], [0.747, 5.16, 5.207], [7.154, 4.453, 14.68], [3.81, 9.864, 5.846], [10.525, 7.128, 9.464], [3.903, 9.429, 12.233], [7.957, 8.585, 10.779], [1.46, 2.895, 10.59], [7.202, 4.192, 7.257], [10.064, 4.243, 5.868], [7.358, 6.075, 11.678], [3.507, 5.68, 10.744], [5.148, 2.332, 8.609], [7.341, 6.294, 5.658], [0.371, 0.977, 8.473], [2.993, 2.742, 10.89], [1.99, 10.477, 10.258], [2.702, 7.331, 5.334], [9.688, 4.899, 7.32], [8.979, 2.593, 8.293], [5.714, 4.137, 5.241], [2.004, 5.917, 10.287], [3.746, 4.2, 11.346], [8.221, 5.034, 9.442], [9.943, 1.676, 7.342], [3.967, 6.798, 11.864], [5.21, 1.019, 7.623], [9.975, 10.256, 10.677], [10.223, 1.6, 22.436], [1.702, 2.203, 17.259], [2.288, 3.55, 14.074], [1.473, 3.993, 20.42], [3.226, 5.41, 20.901], [1.473, 2.748, 22.008], [8.479, 7.992, 22.011], [10.454, 6.532, 17.0], [6.725, 5.411, 20.9], [8.42, 3.969, 18.238], [1.212, 6.198, 12.681], [8.409, 9.513, 18.248], [1.327, 4.947, 16.603], [1.859, 1.628, 13.743], [6.709, 10.507, 18.841], [8.485, 9.242, 20.428], [9.855, 4.646, 14.308], [1.475, 6.521, 20.62], [10.226, 10.656, 20.914], [1.477, 9.242, 20.428], [1.299, 3.812, 18.348], [10.272, 10.551, 18.789], [10.229, 9.288, 22.39], [3.225, 9.29, 22.384], [8.474, 2.745, 22.006], [3.223, 4.043, 22.376], [1.349, 10.167, 16.641], [1.346, 5.217, 14.356], [10.224, 4.041, 22.381], [4.974, 1.272, 20.617], [7.024, 8.239, 17.656], [1.054, 10.365, 12.801], [10.277, 5.26, 18.753], [4.512, 7.485, 17.306], [3.221, 0.79, 16.872], [3.258, 6.058, 16.901], [4.976, 6.525, 20.613], [10.757, 7.177, 15.161], [6.722, 4.042, 22.372], [4.314, 2.181, 17.759], [3.223, 10.658, 20.91], [5.229, 9.092, 18.224], [3.23, 6.848, 22.429], [6.78, 5.221, 18.772], [8.477, 1.268, 20.622], [1.786, 7.326, 17.677], [3.164, 10.076, 18.673], [6.891, 2.775, 18.042], [3.224, 1.602, 22.432], [9.896, 8.124, 18.013], [1.472, 1.27, 20.623], [4.972, 3.998, 20.417], [6.724, 10.659, 20.909], [10.054, 2.731, 18.468], [6.726, 6.848, 22.428], [3.17, 4.884, 18.698], [8.48, 3.993, 20.42], [8.477, 6.521, 20.617], [10.274, 1.404, 16.825], [5.195, 3.845, 18.289], [4.973, 2.748, 22.002], [4.978, 7.994, 22.007], [10.225, 6.846, 22.433], [10.226, 5.408, 20.905], [8.808, 10.5, 16.567], [1.476, 7.993, 22.012], [4.832, 4.791, 16.566], [6.727, 9.29, 22.381], [4.98, 10.267, 16.715], [4.976, 9.247, 20.425], [6.722, 1.602, 22.43], [1.274, 9.149, 18.327], [4.918, 3.661, 13.714], [8.156, 3.44, 11.397], [0.197, 1.401, 14.871], [4.637, 0.677, 12.121], [10.458, 2.144, 10.083], [6.106, 1.22, 17.462], [6.506, 6.51, 16.083], [3.031, 6.263, 14.935], [9.748, 9.551, 14.515], [9.7, 6.386, 13.356], [3.222, 0.922, 14.881], [2.424, 8.242, 13.664], [6.088, 8.139, 12.529], [3.215, 1.838, 12.223]]}, "run_times": ["melt and quench of 2 cells with the learned potential PET-MAD, 64 runs (158 atoms): 2,682 to 5,552 s each on 4 vCPUs (AMD EPYC, Intel Xeon).", "r²SCAN relaxation, 128 runs (158 atoms): 75 to 1,528 s each on 16 vCPUs (AMD EPYC, Intel Xeon).", "HSE06 single point, 4 runs (158 atoms): 374 to 922 s each on 16 vCPUs (AMD EPYC, Intel Xeon)."]}